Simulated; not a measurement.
{"formula": "CuNbO3", "space_group": "P-1", "property": "band gap", "method": {"name": "HSE06, without phonons or spin–orbit coupling, but for the values that name the coupling", "program": "dft", "known_error": "In our tests on 25 oxides of early transition metals to which it gave 2 to 4 eV, HSE06 missed the measured gap, mostly an edge of absorption, by 0.4 eV on average, and was usually too wide."}, "notes": ["HSE06's band edges were sought on its k-mesh, at points where the ground state's bands lie at or near their edges, and where its own levels pointed to a narrower gap. So a place that symmetry doesn't fix is usually taken from those bands, and is only rough.", "Coordinates of k are in the reciprocal axes of the conventional cell.", "The remaining notes are on the crystal's structure and ground state.", "r²SCAN binds monovalent Cu in oxides too weakly against divalent Cu and the metal, by about 0.1 eV for each Cu atom in our test against measurement. So it makes Cu₂O unstable against CuO and Cu, though the real one is stable."], "caution": "The crystal's structure or ground state is in some doubt; see the notes after the results.", "values": {"band_gap_eV": 2.34, "gap_type": "indirect", "valence_top_at": "near k = (−0.34, 0.45, 0.09)", "conduction_bottom_at": "near k = (0.41, 0.11, −0.32)", "least_direct_gap_eV": 2.53, "least_direct_gap_at": "near k = (−0.47, 0.49, 0.08)", "band_gap_with_spin_orbit_eV": 2.32}, "measured": ["Measured on CuNbO3 (phase not stated): band gap 2.0 eV (approximate).", "Measured on CuNbO3 (C2/m): band gap 1.89 eV (powder, diffuse reflectance).", "Measured on CuNbO3 (C2/m): smallest direct gap 2.09 eV (powder, diffuse reflectance)."], "structure": {"cell": {"a": 5.219, "b": 5.282, "c": 5.474, "alpha": 99.1, "beta": 104.48, "gamma": 116.24}, "sites": [["Cu", "2i", 0.2363, 0.2837, 0.0824], ["Nb", "2i", 0.1628, 0.8161, 0.4626], ["O", "2i", 0.0624, 0.4182, 0.3048], ["O", "2i", 0.2063, 0.1747, 0.7271], ["O", "2i", 0.4135, 0.0692, 0.2952]], "relaxed_in": "r²SCAN", "starting_structure": "a calculated one from the Alexandria database"}, "ground_state": {"method": "r²SCAN", "program": "dft", "energy_above_hull_meV_per_atom": 82, "band_gap_eV": 1.35, "magnetic_order": "none"}, "notes_on_the_results": {"notes": ["The gap with spin–orbit coupling is HSE06's, less the 0.02 eV that the coupling takes from the gap in r²SCAN on this structure.", "The remaining notes are on the crystal's structure and ground state.", "Another structure of this formula, a measured one (COD 1530352) in space group C2/m, lies 49 meV per atom below the crystal."]}, "run_times": {"this_property": ["HSE06 single point with band energies (10 atoms, 5×5×5 k-mesh, bands at 12 k-points): 27 s on 16 vCPUs (AMD EPYC).", "r²SCAN+SOC single point with band energies (10 atoms, 96 k-points, with a search for the band edges over many further k-points): 11 s on 16 vCPUs (AMD EPYC).", "Together these used 10 vCPU-minutes.", "Of these, the runs added for a study of the band edges with spin–orbit coupling (methods run: r²SCAN+SOC) used 2.9 vCPU-minutes.", "A calculation may also rest on runs that weren't added for it."]}}